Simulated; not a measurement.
{"material": "amorphous Dy₀.₈Si₀.₂O₁.₆ on SiGe", "family": "amorphous insulators on silicon, germanium and other cubic channels", "design": {"channel": "SiGe", "host": "Dy", "guest": "Si", "share": 0.2, "nitrogen": 0}, "what": "one cell of amorphous Dy₀.₈Si₀.₂O₁.₆", "formula": "Dy32O64Si8", "method": "Quenched from the melt with the learned potential PET-MAD, which also gave the vibrations, and relaxed with its cell in r²SCAN (our DFT code). The gap with vibrations is from one snapshot, so its difference from the gap at rest is noisy. A gap is at Γ. It passes over one filled level for every 20 anions, and up to as many empty ones that are spread over fewer than ten atoms. The optical permittivity is from r²SCAN in VASP.", "check_against_measurements": {"summary": "This method failed its check, against internal photoemission from one group on 12 channels and photoemission from seven groups on silicon. Between channels, a change in the insulator's conduction edge over the channel's valence edge was 0.68 eV off (root mean square), where 0.5 was allowed and predicting no change gives 0.70. A change of insulator was 0.69 eV off for electrons, against 0.64, and 0.87 for holes, against 0.92. Without silica, both were about twice as far off as predicting no change. Against internal photoemission, the conduction edges of insulators other than silica lay 0.5 eV too low on silicon, on average, and 0.5 eV too high on germanium. Barriers for holes were 0.7 eV too high on average, and Al₂O₃'s and HfO₂'s on silicon 0.9 to 2.3 eV too high. Nine of the alloy channels weren't compared, SiGe among them. The channel's gap, which the barrier for electrons subtracts, is unchecked, as are the density, the permittivity and the bonds.", "properties": {}}, "known_limit": "Where our DFT code holds a lanthanide's 4f shell in the core, it uses pslibrary's PAW files with an added f projector. That projector was set by agreement with VASP, so a repeat in VASP isn't wholly independent.", "caveats": ["The learned potential treated Dy as Y. DFT has Dy with its 4f shell in the core, so the edges leave out any 4f levels.", "By our own rule, a cell is partly crystallised if its cations' strongest Bragg peak is over half a perfect crystal's. Glassy ones have 0.15 to 0.4 of it, and some lie between.", "The hybrid's gaps of these glasses can miss those of real films by about 2 eV either way. Silica's is 9.9 eV against a measured 8.9 (Afanas'ev and Stesmans, 2000)."], "quench_ps": 13.8, "partly_crystallised": false, "density_g_cm3": 7.232, "optical_permittivity_zz": 3.524, "gap_ev": {"r2scan": 4.184, "hse06": 5.208, "dielectric_dependent_pbe0": 6.248, "dielectric_dependent_pbe0_with_vibrations": 5.936}, "cations": {"Dy": {"anions_around": 6.375, "median_bond_angstrom": 2.294}, "Si": {"anions_around": 4.0, "median_bond_angstrom": 1.634}}, "largest_force_left_ev_angstrom": 0.033, "structure_from_learned_potential": {"lattice_angstrom": [[11.424, 0.0, 0.0], [0.0, 11.424, 0.0], [0.0, 0.0, 11.424]], "sites_fractional": [["O", 0.6898, 0.6324, 0.3672], ["Dy", 0.8477, 0.9346, 0.9888], ["Dy", 0.2417, 0.7184, 0.9598], ["Dy", 0.6371, 0.4624, 0.2507], ["O", 0.247, 0.2577, 0.5225], ["O", 0.8449, 0.6455, 0.8174], ["O", 0.3762, 0.0777, 0.179], ["Dy", 0.1801, 0.5472, 0.2303], ["Dy", 0.5036, 0.9762, 0.0772], ["Si", 0.511, 0.8775, 0.4126], ["O", 0.7765, 0.1117, 0.9226], ["O", 0.0905, 0.619, 0.9116], ["Dy", 0.8889, 0.2195, 0.7943], ["Dy", 0.7242, 0.1882, 0.092], ["O", 0.1818, 0.0308, 0.4942], ["O", 0.151, 0.7228, 0.1527], ["O", 0.8807, 0.8722, 0.801], ["O", 0.6394, 0.0351, 0.2197], ["Dy", 0.0731, 0.2038, 0.5683], ["O", 0.9859, 0.913, 0.4445], ["Dy", 0.8162, 0.9696, 0.5466], ["Dy", 0.3879, 0.4645, 0.7868], ["O", 0.8534, 0.4488, 0.3496], ["O", 0.4658, 0.2472, 0.7277], ["O", 0.9544, 0.6475, 0.3243], ["Si", 0.7694, 0.0061, 0.2751], ["O", 0.1542, 0.1863, 0.1376], ["Si", 0.8986, 0.5394, 0.2489], ["O", 0.284, 0.1662, 0.938], ["Dy", 0.1914, 0.6578, 0.5601], ["O", 0.3856, 0.5842, 0.9743], ["O", 0.8155, 0.768, 0.6055], ["Dy", 0.9298, 0.612, 0.9976], ["O", 0.8527, 0.0465, 0.1661], ["O", 0.5115, 0.8319, 0.2769], ["O", 0.2328, 0.5358, 0.4156], ["O", 0.1823, 0.8009, 0.411], ["Dy", 0.5604, 0.6997, 0.9229], ["O", 0.7123, 0.2904, 0.7503], ["O", 0.8809, 0.2888, 0.1378], ["O", 0.7166, 0.509, 0.5975], ["Si", 0.195, 0.2172, 0.8404], ["Dy", 0.8615, 0.6034, 0.5005], ["O", 0.2356, 0.9075, 0.8646], ["Si", 0.4386, 0.5571, 0.106], ["O", 0.0395, 0.2191, 0.3818], ["Dy", 0.352, 0.3905, 0.4442], ["O", 0.6688, 0.0288, 0.681], ["O", 0.1222, 0.8436, 0.6242], ["Dy", 0.3482, 0.2689, 0.0989], ["O", 0.5337, 0.4498, 0.4025], ["O", 0.9127, 0.4281, 0.8996], ["Dy", 0.3033, 0.8183, 0.2466], ["O", 0.2477, 0.5759, 0.722], ["O", 0.4271, 0.9937, 0.4193], ["O", 0.1894, 0.1296, 0.7271], ["O", 0.6525, 0.8449, 0.0335], ["O", 0.4762, 0.9812, 0.88], ["O", 0.3489, 0.2701, 0.2941], ["Dy", 0.357, 0.1229, 0.5948], ["O", 0.6653, 0.772, 0.7744], ["O", 0.8003, 0.8726, 0.3047], ["O", 0.6665, 0.2745, 0.2618], ["O", 0.3814, 0.9524, 0.6831], ["O", 0.579, 0.5273, 0.8403], ["Dy", 0.5924, 0.1404, 0.8287], ["Dy", 0.5655, 0.6017, 0.506], ["Dy", 0.0045, 0.8312, 0.2529], ["Dy", 0.5601, 0.8818, 0.6585], ["O", 0.9829, 0.3339, 0.6717], ["O", 0.4912, 0.2188, 0.4913], ["Dy", 0.696, 0.7454, 0.202], ["Si", 0.3696, 0.9086, 0.8177], ["O", 0.8903, 0.7777, 0.0963], ["Dy", 0.073, 0.4851, 0.7623], ["O", 0.3422, 0.8609, 0.0656], ["Dy", 0.5089, 0.1548, 0.3174], ["O", 0.7909, 0.0884, 0.3909], ["O", 0.4117, 0.7716, 0.8226], ["O", 0.0321, 0.9672, 0.9613], ["Dy", 0.7492, 0.4764, 0.7868], ["Si", 0.1195, 0.9027, 0.4932], ["O", 0.7914, 0.5675, 0.1592], ["Dy", 0.2005, 0.1333, 0.3143], ["O", 0.6345, 0.9075, 0.4772], ["O", 0.1561, 0.9561, 0.2295], ["O", 0.0013, 0.4992, 0.1589], ["O", 0.3585, 0.6204, 0.2039], ["O", 0.475, 0.4225, 0.1306], ["O", 0.0225, 0.5838, 0.5997], ["Dy", 0.0644, 0.959, 0.7713], ["O", 0.5675, 0.6219, 0.1103], ["O", 0.4529, 0.4711, 0.6103], ["O", 0.9444, 0.0782, 0.6621], ["Dy", 0.5875, 0.3314, 0.6], ["Dy", 0.8704, 0.2569, 0.3193], ["Dy", 0.1947, 0.0178, 0.0477], ["O", 0.2237, 0.3539, 0.8114], ["O", 0.061, 0.215, 0.8943], ["O", 0.548, 0.1713, 0.0202], ["Si", 0.8064, 0.7641, 0.7484], ["O", 0.2179, 0.4143, 0.1019], ["O", 0.464, 0.7716, 0.502], ["Dy", 0.0479, 0.3256, 0.0584]]}, "structure_after_r2scan": {"lattice_angstrom": [[11.305, -0.006, -0.069], [-0.006, 11.436, -0.205], [-0.069, -0.205, 11.456]], "sites_fractional": [["O", 0.6929, 0.6324, 0.3699], ["Dy", 0.844, 0.9334, 0.9917], ["Dy", 0.25, 0.718, 0.9663], ["Dy", 0.6357, 0.4663, 0.2485], ["O", 0.2446, 0.2559, 0.5266], ["O", 0.8376, 0.6538, 0.8278], ["O", 0.3745, 0.0775, 0.1838], ["Dy", 0.1839, 0.5513, 0.2283], ["Dy", 0.5031, 0.9755, 0.0766], ["Si", 0.513, 0.878, 0.4123], ["O", 0.7694, 0.107, 0.9281], ["O", 0.0963, 0.6314, 0.8962], ["Dy", 0.8814, 0.2007, 0.7926], ["Dy", 0.721, 0.1888, 0.097], ["O", 0.1854, 0.0293, 0.495], ["O", 0.1441, 0.724, 0.1475], ["O", 0.8785, 0.8762, 0.802], ["O", 0.6385, 0.037, 0.2202], ["Dy", 0.0697, 0.1997, 0.5723], ["O", 0.9884, 0.9122, 0.4453], ["Dy", 0.8201, 0.9638, 0.5387], ["Dy", 0.3923, 0.4525, 0.7828], ["O", 0.8584, 0.4501, 0.3444], ["O", 0.4622, 0.2545, 0.7342], ["O", 0.9558, 0.6507, 0.3252], ["Si", 0.769, 0.0112, 0.2789], ["O", 0.1515, 0.1897, 0.1411], ["Si", 0.9007, 0.541, 0.2463], ["O", 0.2815, 0.1631, 0.9411], ["Dy", 0.1846, 0.6528, 0.5594], ["O", 0.3913, 0.5771, 0.9607], ["O", 0.8145, 0.7639, 0.6068], ["Dy", 0.9441, 0.6193, 0.999], ["O", 0.8528, 0.0545, 0.1735], ["O", 0.5128, 0.8323, 0.2758], ["O", 0.229, 0.5342, 0.4126], ["O", 0.1839, 0.7984, 0.4076], ["Dy", 0.5661, 0.6942, 0.9149], ["O", 0.7115, 0.2888, 0.7663], ["O", 0.8788, 0.2932, 0.1361], ["O", 0.7229, 0.4975, 0.5926], ["Si", 0.193, 0.2119, 0.8423], ["Dy", 0.86, 0.5997, 0.497], ["O", 0.2352, 0.9064, 0.8663], ["Si", 0.4405, 0.5569, 0.0949], ["O", 0.0373, 0.2158, 0.3877], ["Dy", 0.3499, 0.3927, 0.4522], ["O", 0.667, 0.0407, 0.684], ["O", 0.1243, 0.8425, 0.6224], ["Dy", 0.3478, 0.2679, 0.1033], ["O", 0.5119, 0.4738, 0.3831], ["O", 0.928, 0.44, 0.9049], ["Dy", 0.3039, 0.8255, 0.2474], ["O", 0.2515, 0.553, 0.7019], ["O", 0.4268, 0.9936, 0.4216], ["O", 0.1904, 0.1249, 0.7259], ["O", 0.6515, 0.8429, 0.0336], ["O", 0.4766, 0.98, 0.8812], ["O", 0.3487, 0.2723, 0.2984], ["Dy", 0.3556, 0.1199, 0.5924], ["O", 0.6609, 0.7776, 0.7698], ["O", 0.8003, 0.8789, 0.308], ["O", 0.6638, 0.2779, 0.2682], ["O", 0.3804, 0.9505, 0.6845], ["O", 0.5902, 0.5218, 0.8295], ["Dy", 0.5851, 0.1439, 0.8365], ["Dy", 0.5671, 0.6003, 0.508], ["Dy", 0.0049, 0.8313, 0.2547], ["Dy", 0.5625, 0.8892, 0.6563], ["O", 0.9694, 0.3269, 0.6781], ["O", 0.4906, 0.2225, 0.495], ["Dy", 0.6991, 0.7456, 0.1995], ["Si", 0.369, 0.9054, 0.8171], ["O", 0.8851, 0.7817, 0.1013], ["Dy", 0.077, 0.4807, 0.7611], ["O", 0.3395, 0.8661, 0.0679], ["Dy", 0.5081, 0.1565, 0.3204], ["O", 0.7899, 0.0947, 0.3965], ["O", 0.4093, 0.7684, 0.8252], ["O", 0.0293, 0.9637, 0.9647], ["Dy", 0.7668, 0.4738, 0.7827], ["Si", 0.124, 0.9007, 0.4935], ["O", 0.7918, 0.5688, 0.1583], ["Dy", 0.1993, 0.1369, 0.3164], ["O", 0.6369, 0.9142, 0.4772], ["O", 0.1557, 0.9587, 0.2312], ["O", 0.0047, 0.5017, 0.1564], ["O", 0.3533, 0.6314, 0.1806], ["O", 0.4738, 0.4241, 0.1247], ["O", 0.0183, 0.5783, 0.6035], ["Dy", 0.0645, 0.9551, 0.7742], ["O", 0.5701, 0.6213, 0.1029], ["O", 0.4648, 0.4642, 0.6077], ["O", 0.945, 0.0701, 0.6607], ["Dy", 0.5944, 0.3255, 0.6117], ["Dy", 0.8713, 0.258, 0.3173], ["Dy", 0.1929, 0.0183, 0.0505], ["O", 0.2201, 0.3486, 0.8179], ["O", 0.0561, 0.2043, 0.892], ["O", 0.5406, 0.1731, 0.0272], ["Si", 0.8037, 0.7659, 0.7495], ["O", 0.2179, 0.4151, 0.0992], ["O", 0.4708, 0.7735, 0.5002], ["Dy", 0.0457, 0.327, 0.0534]]}, "run_times": ["r²SCAN and HSE06 on the channel's crystal in our DFT code (8 atoms): 40 s on 16 vCPUs (AMD EPYC).", "melt, quench and vibrations of the glass with PET-MAD, 6 runs (104 atoms): 2,718 to 3,386 s each on 4 vCPUs (AMD EPYC).", "r²SCAN relaxation of the glass in our DFT code, 6 runs (104 atoms): 102 to 587 s each on 16 vCPUs (AMD EPYC, Intel Xeon).", "levels of the glass in our DFT code, once with HSE06 and twice with dielectric-dependent PBE0, 6 runs (104 atoms): 257 to 673 s each on 16 vCPUs (AMD EPYC, Intel Xeon).", "melt and quench of the insulator on the channel with PET-MAD, 10 runs (221 atoms): 556 to 2,001 s each on 16 vCPUs (AMD EPYC, Intel Xeon).", "r²SCAN relaxation of the stack in our DFT code, 10 runs (221 atoms): 196 to 421 s each on 16 vCPUs (AMD EPYC, Intel Xeon)."]}